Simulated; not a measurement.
{"formula": "KFeCr2O7(O2)", "space_group": "P2_1/m", "property": "magnetocrystalline anisotropy and orbital moments", "method": {"name": "r²SCAN with spin–orbit coupling, in the projected form, by second variation", "program": "dft", "known_error": "On insulators with first-row d³ or high-spin d⁵ ions in our tests, it missed the measured anisotropy by up to 0.35 meV per magnetic atom. On eight of those in the DFT code, second variation missed by up to 0.13 meV, which was half of that crystal's measured value, and gave the wrong sign for one with a tiny anisotropy. r²SCAN has no unique form for spins that can tilt. On 60 random magnets with small cells, in the DFT code but with older PAW data and coarser k-meshes, the spin–orbit part in its multicollinear form, which we trust less, differed from the projected form's by a median of 21%, and had the other sign for 6. In the projected form, second variation came within 10% of self-consistent runs for 56 of the 58 of those that had both."}, "notes": ["These values belong to the calculated collinear order, which may well not be the real one, and another order would have others.", "The anisotropy field is 2K/M, the magnetic hardness is √(K/μ₀M²), and the bound on the energy product is for a coercivity as large as that field.", "The anisotropy is for 0 K, and includes the dipolar energy. We haven't tested the orbital moments against measurements.", "An element's sites are numbered as they come in the structure.", "The remaining notes are on the crystal's structure and ground state.", "In our tests on oxides, the gap in r²SCAN with a U missed measured ones by 0.5 eV on average, and was about as often too wide as too narrow.", "r²SCAN+U can choose the wrong magnetic order, or give one to a crystal that really has none."], "caution": "The crystal's structure or ground state is in some doubt; see the notes after the results.", "structure": {"cell": {"a": 7.5, "b": 5.463, "c": 9.562, "beta": 93.09}, "sites": [["K", "2e", 0.018, 0.25, 0.2075], ["Fe", "2e", 0.525, 0.25, 0.2481], ["Cr", "2e", 0.2085, 0.25, 0.6187], ["Cr", "2e", 0.714, 0.25, 0.9017], ["O", "2e", -0.0022, 0.25, 0.6118], ["O", "2e", 0.2614, 0.25, 0.442], ["O", "2e", 0.4453, 0.25, 0.4385], ["O", "2e", 0.6271, 0.25, 0.0551], ["O", "2e", 0.928, 0.25, 0.9234], ["O", "4f", 0.2856, 0.4996, 0.6975], ["O", "4f", 0.3469, 0.5007, 0.1871]], "relaxed_in": "r²SCAN+U (U = 2.5 eV on Fe and 1 eV on Cr)", "starting_structure": "a calculated one from the Alexandria database"}, "values": {"anisotropy_constant_MJ_per_m3": 0.078, "anisotropy_energy_meV_per_magnetic_atom": 0.096, "easy_axis": "[201]", "hard_axis": "b", "direction_is_clear_of_the_known_error": false, "anisotropy_field_T": 0.66, "magnetic_hardness_parameter": 1.05, "bound_on_the_energy_product_kJ_per_m3": 18, "spin_magnetisation_T": 0.3, "orbital_moments_μB": {"spins along [201]": {"Fe": 0.022, "O3": 0.004}, "spins along [3 0 −4]": {"Fe": 0.015, "O3": 0.0}}}, "ground_state": {"method": "r²SCAN+U", "program": "dft", "energy_above_hull_meV_per_atom": 91, "magnetic_order": "ferromagnetic", "kind_of_order_is_decided_in_this_method": false}, "notes_on_the_results": {"notes": ["Spin–orbit coupling is added to the collinear state by second variation. In r²SCAN the spin moments within atomic spheres are Fe 3.78, Cr1 0.06, Cr2 0.07, O2 0.04, O3 0.18, O4 0.07, O6 0.05, O7 0.07 μB. This calculation leaves out the U, so its moments and gap differ from the ground state's. Without spin–orbit coupling, and on a rough k-mesh, the gap is about 0.5 eV.", "The easiest direction comes out as [201]. Spins along [3 0 −4] cost 0.096 meV per magnetic atom more, and along b, the hardest, 0.120. The barrier between the first two is K = 0.078 MJ/m³. In our tests on insulators semilocal functionals have missed by as much as this K, so which direction is easiest is in some doubt.", "In meV per magnetic atom, the energy along [3 0 −4] less that along [201] is made of +0.117 from spin–orbit coupling in second variation and −0.021 from the dipolar fields between the atoms (without a sample's shape). Half the change in each element's spin–orbit energy is K +0.000, Fe +0.106, Cr −0.034, O +0.039. That splits what two elements cause together equally between them, and would add up to the first part if second order were exact.", "Orbital moments are means over a site's atoms, projected on orthogonalised (Löwdin) atomic orbitals, in second variation, and positive where parallel to the atom's spin.", "The dipolar part is summed over the spin density of the run without spin–orbit coupling. It leaves out each atom's field on itself, taking an atom to be all the points that lie nearest to it. With touching spheres as the atoms, it would be −0.020 meV per magnetic atom, in place of −0.021.", "In its projected form, r²SCAN sees the spin density only along the direction that is being tested, so a tilt of the spins away from that direction has no exchange field.", "The finest k-mesh has 384 points, with a smearing of 0.05 eV. The directions are compared by their free energies at that smearing. The PAW data and the cutoff, of 594 eV, are the defaults of the DFT code.", "The remaining notes are on the crystal's structure and ground state.", "The magnetic order is undecided, since the lowest states are too close to rank with confidence.", "The gap depends on the order: in r²SCAN+U and on the same k-points, another state, with opposed spins and no net moment, has a gap that is 0.10 eV wider."]}, "run_times": {"this_property": ["r²SCAN single point (26 atoms, 48 k-points, spin-polarised): 59 s on 8 vCPUs (Intel Xeon).", "NumPy and SciPy, dipolar sum over the spin density: 29 s on 8 vCPUs (Intel Xeon).", "r²SCAN single point with force-theorem magnetic anisotropy, continued from the converged state, 2 runs (26 atoms, 48 k-points, spin-polarised): 2.5 min and 6.5 min (384-point k-mesh for the non-self-consistent bands) on 8 vCPUs (Intel Xeon).", "Together these used 83 vCPU-minutes."]}}